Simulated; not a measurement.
{"formula": "Hf0.5Ta1.5Si", "space_group": "I4/mcm", "property": "random alloy", "of": {"alloy": "(Hf1-xTax)2Si", "x": 0.75}, "method": {"name": "r²SCAN on a special quasirandom cell of 60 atoms, at 0 K and without the entropy of mixing", "program": "The DFT code, and icet 4.0 for the arrangement", "known_error": "We have no test on such alloys, and in our tests on eight alloys of two metals, the mixing energy missed the measured or fitted one by 17 meV per atom on average, and by 48 in Cu–Au."}, "notes": ["The formation energy is relative to bcc Ta, hcp Hf and diamond Si."], "values": {"mixing_energy_meV_per_atom": 10.2, "interaction_parameter_eV_per_shared_site": 0.082, "formation_energy_eV_per_atom": -0.645, "density_g_per_cm3": 13.01, "volume_Å3_per_atom": 16.54, "volume_above_vegards_law_percent": -0.4}, "structure": {"cell": {"a": 6.244, "c": 5.092}, "sites": [[{"Hf": 0.25, "Ta": 0.75}, "8h", 0.1617, 0.6617, 0], ["Si", "4a", 0, 0, 0.25]], "relaxed_in": "r²SCAN", "starting_structure": "one between the relaxed Hf2Si and Ta2Si, both begun in the structure of Hf2Si, which is a calculated one from the Materials Project"}, "ground_state": {"method": "r²SCAN", "program": "dft", "energy_above_hull_meV_per_atom": 33}, "notes_on_the_results": {"notes": ["Among measured and predicted phases the hull is of Ta2Si (I4/mcm) and HfTaSi (Pnma), and lies 23 meV per atom below the end members in this structure, from which the mixing energy is taken.", "The mixing energy takes the end members on the cell's own k-points, and would be 10.4 meV per atom with them on their usual meshes. In our tests on small cells of metals, the k-points left errors of up to 4 meV per atom in the mixing energy.", "Neither end member was found to have moments, and the cell was calculated without spin. Another cell, which was started with parallel spins on Ta, gave a mixing energy of 10.2 meV per atom, at x = 0.75.", "The structure is the supercell's average, in Hf2Si's symmetry, and the atoms lie up to 0.08 Å from its sites. A learned potential took the relaxation's first steps, and DFT finished it.", "Another structure of this formula, one from OQMD in space group Fmm2, lies 2 meV per atom above the crystal, which counts as a tie, and has nearly the same volume."]}, "run_times": {"this_property": ["r²SCAN single point, 5 runs (6 atoms): from 5 s (7×7×7 k-mesh, light settings) to 9 s (7×7×7 k-mesh, spin-polarised, light settings) on 4 vCPUs (AMD EPYC), summing to 37 s.", "r²SCAN relaxation (6 atoms, 7×7×7 k-mesh, 5 steps): 10 s on 4 vCPUs (AMD EPYC).", "r²SCAN single point with band energies (6 atoms, 8×8×8 k-mesh, bands at 216 k-points): 19 s on 4 vCPUs (AMD EPYC).", "r²SCAN single point with density of states (6 atoms, 6×6×6 k-mesh, 12×12×12 k-mesh for the density of states): 12 s on 4 vCPUs (AMD EPYC).", "r²SCAN+SOC single point with density of states (6 atoms, 6×6×6 k-mesh, 12×12×12 k-mesh for the density of states): 15 s on 16 vCPUs (AMD EPYC).", "The learned potential PET-MAD, first guess at the structure, which DFT may not use (6 atoms): 13 s on 4 vCPUs (Intel Xeon).", "r²SCAN single point, 5 runs (6 atoms): from 5 s (7×7×7 k-mesh, light settings) to 9 s (7×7×7 k-mesh, spin-polarised, light settings) on 4 vCPUs (AMD EPYC), summing to 37 s.", "r²SCAN single point, 4 runs: from 17 s (6 atoms, 1,000 k-points) to 3.1 min (60 atoms, 100 k-points) on 16 vCPUs (AMD EPYC), summing to 6.3 min.", "r²SCAN relaxation (6 atoms, 360 k-points, 5 steps): 11 s on 4 vCPUs (AMD EPYC).", "r²SCAN relaxation, 3 runs (60 atoms, 48 k-points): from 2.4 min (5 steps) to 6.9 min (spin-polarised, 4 steps) on 16 vCPUs (AMD EPYC), summing to 14 min.", "r²SCAN single point with band energies (6 atoms, 8×8×8 k-mesh, bands at 216 k-points): 16 s on 4 vCPUs (AMD EPYC).", "The learned potential PET-OMat, relaxations of the shaken end members, with the choice of their supercell (60 atoms): 17 s on 4 vCPUs (AMD EPYC).", "icet and the learned potential PET-OMat, search for a special quasirandom structure, and its relaxation to start DFT from (60 atoms): 21 s on 4 vCPUs (Intel Xeon).", "Together these used 5.7 vCPU-hours.", "Of these, the runs added for a random alloy's supercell (methods run: r²SCAN, a learned potential) used 5.6 vCPU-hours.", "A calculation may also rest on runs that weren't added for it.", "Its runs, timed or not, include those on its pure end members."]}}